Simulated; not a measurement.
{"formula": "Rb2PbTe3O12", "space_group": "R-3m", "property": "relaxed structure and formation energy", "method": {"name": "r²SCAN", "program": "dft", "known_error": "On oxides and halides in our tests, it missed measured formation enthalpies by 0.07 eV per atom and volumes by 1% on average. Its competing phases and elements may have used any of our builds. Put on one zero, their energies agreed within 0.13 meV per atom in nine of ten, but about one magnetic run in fifty ended in another state."}, "notes": ["A learned potential took the relaxation's first steps, and DFT finished it. No distortion of lower symmetry was looked for, except any that an order of spins or orbitals brings, so the crystal may be unstable against one.", "The values with spin–orbit coupling rest on a further run, with no atom moved. All the others leave it out. In our tests on four compounds of Pb, formation energies lay 0.12 eV per atom below measured enthalpies on average without the coupling, and 0.03 below with it.", "The hull is built from a list of measured and predicted phases of these elements, in the same method. Most of those were relaxed by a learned potential and then loosely by DFT, which in a few left the potential's cell as it was.", "Without spin–orbit coupling, which lowers free atoms of Tl, Pb, Bi and Po, the cohesive energy is too high.", "A label such as O1 counts that element's sites, in the structure's order.", "The formation energy is relative to bcc Rb, fcc Pb, trigonal Te and O₂ molecules.", "Our list of phases has no other structure of this formula, so none was compared.", "The gap in r²SCAN is typically 20 to 30% too narrow, by our tests."], "structure": {"cell": {"a": 7.281, "c": 17.912}, "sites": [["Rb", "6c", 0, 0, 0.3791], ["Pb", "3a", 0, 0, 0], ["Te", "9d", 0.5, 0, 0.5], ["O", "18h", 0.1313, 0.8687, 0.182], ["O", "18h", 0.1462, 0.8538, 0.9374]], "relaxed_in": "r²SCAN", "before_relaxation": {"source": "a guess, made by putting other elements into another crystal's structure, and relaxing or resizing it with learned potentials", "space_group": "R-3m", "cell": {"a": 7.319, "c": 18.001}, "sites": [["Rb", "6c", 0, 0, 0.3762], ["Pb", "3a", 0, 0, 0], ["Te", "9d", 0.5, 0, 0.5], ["O", "18h", 0.1318, 0.8682, 0.1834], ["O", "18h", 0.1445, 0.8555, 0.9374]]}}, "values": {"formation_energy_eV_per_atom": -1.285, "energy_above_hull_meV_per_atom": 0, "cohesive_energy_eV_per_atom": 3.8, "band_gap_eV": 1.35, "gap_is_direct": false, "least_direct_gap_eV": 1.43, "density_g_per_cm3": 5.77, "volume_Å3_per_atom": 15.23, "magnetic_order": "none", "formation_energy_with_spin_orbit_eV_per_atom": -1.258, "band_gap_with_spin_orbit_eV": 1.37, "least_direct_gap_with_spin_orbit_eV": 1.43, "dimensions_of_bonding": 3, "is_polar": false, "nearest_neighbours_Å": {"Te–O": 1.88, "Pb–O": 2.16, "Rb–O": 3.05}, "neighbours": {"Rb": "9 O (3 at 3.05, 3 at 3.17 and 3 at 3.53 Å) [6 more O at 3.66 Å]", "Pb": "6 O at 2.16 Å [PbO₆ octahedron, angles 85 to 95°]", "Te": "6 O (2 at 1.88 and 4 at 1.94 Å) [TeO₆ octahedron, angles 85 to 95°]", "O1": "2 Te at 1.94 Å (140° apart) and 2 Rb at 3.17 and 3.53 Å", "O2": "1 Te at 1.88 Å, 1 Pb at 2.16 Å (Te–O–Pb 129°) and 1 Rb at 3.05 Å"}, "lowest_mixture_of_other_formulas": [{"formula": "Rb2Te2O7", "space_group": "Pbam", "share_of_atoms": 0.611, "formation_energy_eV_per_atom": -1.35, "structure_is_by_analogy": true}, {"formula": "PbTeO4", "space_group": "C2/c", "share_of_atoms": 0.333, "formation_energy_eV_per_atom": -1.194, "structure_is_from": "OQMD"}, {"formula": "O2", "space_group": "C2/m", "share_of_atoms": 0.056, "formation_energy_eV_per_atom": -0.028, "structure_is_from": "the Materials Project"}], "energy_above_that_mixture_meV_per_atom": -60}, "notes_on_the_results": {"notes": ["Through its 6 O, Pb shares corners with 6 Te. Through its 6 O, Te shares corners with 2 Pb and 4 Te (Te–O–Te 140°). That count leaves out Rb.", "The relaxed crystal is itself among the listed phases, one built by analogy with a form of Rb₂ZrTe₃O₁₂.", "No moments survive from a start with parallel spins.", "The band gap is indirect, from a point near k = (0.25, 0, 1.13) to Γ. The least direct gap lies at Γ. Here k is in the reciprocal axes of the conventional cell."]}, "run_times": {"relaxation_and_ground_state": ["The learned potential PET-MAD, first guess at the structure, which DFT may not use (18 atoms): 12 s on 4 vCPUs (Intel Xeon).", "r²SCAN single point, 3 runs (18 atoms): from 10 s (3×3×3 k-mesh) to 22 s (50 k-points, spin-polarised) on 4 vCPUs (Intel Xeon), summing to 47 s.", "r²SCAN relaxation (18 atoms, 50 k-points, 6 steps): 29 s on 4 vCPUs (Intel Xeon).", "r²SCAN single point with band energies, 3 runs (18 atoms, 50 k-points): from 17 s (bands at 15 k-points) to 22 s (bands at 33 k-points) on 4 vCPUs (Intel Xeon), summing to 60 s.", "r²SCAN+SOC single point with band energies (18 atoms, 3×3×3 k-mesh, bands at 10 k-points): 10 s on 16 vCPUs (Intel Xeon).", "Together these used 13 vCPU-minutes."]}}